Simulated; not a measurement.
{"material": "P6₃/mmc CrSb(0001) on Fm-3m Ni(111)", "family": "joints between two conductors", "design": {"substrate": "Ni", "film": "CrSb", "fit": 1}, "method": "One abrupt interface between two stoichiometric slabs in vacuum, at 0 K, with the film strained to the substrate. Indices are on the axes of each space group's standard setting. Each crystal was relaxed beforehand in r²SCAN+rVV10 in VASP. The learned potential PET-MAD ranked its faces and endings, and with D3 chose the arrangement, and but for magnetic metals and some other magnets set the film's thinning and inner displacements and each slab's far face, which DFT holds as they are. r²SCAN+rVV10 in our DFT code (PAW, 480 eV, dipole correction) relaxed up to 6 Å on each side of the interface, and the same atoms of each slab alone, for up to three pairs of endings. The values are those of the pair with the highest work of separation less the cost of its two cuts, which is the potential's less what the bare slabs gain in DFT.", "check_against_measurements": {"summary": "The works were compared with published values for 30 pairs. The 6 pairs of solid elements, whose values rest on estimated surface energies, were 0.27 J/m² off (root mean square), but the 24 of a metal on a carbide, nitride or boride, mostly measured as liquid drops and then raised by 28% (the median by which the solid metals' calculated surface energies exceed their liquids' measured surface tensions), were 1.3 J/m² too high on average, and their differences hardly beat predicting none (1.15 against 1.26 J/m²). The work functions of 41 faces, nearly all of elements, were 0.31 eV off, and 0.11 eV too low on average. Works between other compounds, and the distance, are unchecked. About a fifth of the library was added after this comparison: most of its magnets, ordered alloys and semimetals, every crystal of over 24 atoms, and those with Pr, Nd or a noble gas.", "properties": {"work of separation": {"bar": "missed, with an error in a change of 1.18 J/m², against a bar of 0.45 and 1.44 for predicting no change", "least_change_taken_as_resolved": "1.45 J/m²"}, "contact potential": {"bar": "missed, with an error in a change of 0.41 eV, against a bar of 0.30 and 0.82 for predicting no change", "least_change_taken_as_resolved": "0.45 eV"}}}, "warnings": ["r²SCAN often makes a magnetic metal's moments too large, as it may CrSb's.", "Only one relative direction of the two magnets' spins was tried.", "Nothing tests how far the two crystals would react in time, or whether this interface could be grown. Other faces, endings or oxygen contents can give very different values."], "substrate": {"formula": "Ni", "space_group": "Fm-3m", "lattice_lengths_A": [3.469, 3.469, 3.469], "face": "(111)", "cells_in_the_ending": 1, "outer_planes_before_relaxing": "Ni, Ni at 2.0 Å", "bare_work_function_eV": 4.98}, "film": {"formula": "CrSb", "space_group": "P6_3/mmc", "lattice_lengths_A": [4.161, 4.161, 5.501], "face": "(0001)", "cells_in_the_ending": 1, "outer_planes_before_relaxing": "Cr, Sb at 1.4 Å, Cr at 2.8 Å", "on_the_relaxed_bare_face": "each element's outermost atom lies at a depth of 0.0 Å for Cr and 1.2 Å for Sb", "space_group_note": "The group is that without the spins. The cell was relaxed in a magnetic order of lower symmetry.", "note": "The lattice lengths are the unstrained crystal's, and the bare levels the strained film's.", "bare_work_function_eV": 3.32}, "fit": "1 cell of CrSb(0001) on 3 of Ni(111), with [2-1-10] along [1-21], in 15.6 Å² and 28 atoms; the film is strained by +2.1% and +2.1% in the plane and −2.3% along its normal", "values": {"work_of_separation_J_per_m2": 2.69, "shortest_distance_across_A": 2.41, "contact_potential_eV": -1.66}, "standard_errors": {}, "definitions": {"work_of_separation_J_per_m2": "The energy to part the interface into two relaxed slabs, with the film still strained.", "shortest_distance_across_A": "The shortest distance between an atom of the substrate and one of the film.", "contact_potential_eV": "The film's work function less the substrate's, on the bare faces that join."}, "search": ["the learned potential PET-MAD, with D3's dispersion, relaxed 32 placings of 2 pairs of endings, and has a work of separation of 5.06 J/m² for this one", "CrSb ends, before relaxing and in one cell of its face, in Cr, Sb at 1.4 Å, Cr at 2.8 Å", "the potential has no spin, and was given V in place of Cr", "in the search, ferromagnetic Ni kept its bulk's structure throughout", "in the search, magnetic CrSb kept its bulk's structure throughout"], "other_endings": [], "bonding": "shortest distance across 2.41 Å (Cr–Ni, the film's atom first); contacts within 1.17 times their covalent radii and 0.7 Å of both atoms' shortest: Cr–Ni 19.2 per nm² at 2.41–2.43 Å", "magnetism": ["bulk CrSb is antiferromagnetic, with 3.4 µB on Cr, which came lowest from 6 collinear starts in VASP's r²SCAN before it was relaxed, by 107 meV for each magnetic atom; longer and non-collinear orders weren't tried, and the real crystal's may differ", "in our DFT code's spheres, which differ from VASP's, its magnetic atoms nearest the interface have 3.0 µB on Cr, against 3.8 µB on Cr at the bare face; inside the slab they have 3.2 µB on Cr", "CrSb's cells are counted as magnetic ones, and its slab's moments needn't cancel", "with spins started as in the bulk, the joined cell has 15.8 µB, and its parts 18.0"], "moments_of_the_structures_atoms_bohr_magnetons": [0.86, 0.84, 0.79, 0.81, 0.79, 0.65, 0.86, 0.86, 0.79, 0.81, 0.8, 0.64, 0.86, 0.85, 0.79, 0.81, 0.78, 0.66, -0.31, 3.19, 0.03, -3.25, -0.02, 3.23, 0.01, -3.17, -0.01, 2.95], "structure": {"cell_A": [[0.0, 4.249, 0.0], [-3.679, -2.124, 0.0], [0.0, 0.0, 38.4]], "symbols": "Ni Ni Ni Ni Ni Ni Ni Ni Ni Ni Ni Ni Ni Ni Ni Ni Ni Ni Sb Cr Sb Cr Sb Cr Sb Cr Sb Cr", "substrate_atoms": 18, "positions_from_the_learned_potential_A": [[-1.23, 0.71, 7.29], [-2.45, 1.42, 9.3], [-2.45, 0.0, 11.3], [-1.23, 0.71, 13.3], [-2.45, 1.42, 15.3], [-2.45, 0.0, 17.31], [-2.45, -1.42, 7.29], [-3.68, -0.71, 9.3], [0.0, 0.0, 11.3], [-2.45, 2.83, 13.3], [0.0, 1.42, 15.3], [0.0, 0.0, 17.31], [-0.0, 2.83, 7.29], [-1.23, 3.54, 9.3], [-1.23, 2.12, 11.3], [-3.68, 0.71, 13.3], [-1.23, 3.54, 15.3], [-1.23, 2.12, 17.31], [-1.22, 3.52, 31.11], [-3.67, -0.73, 29.76], [-2.45, 1.39, 28.42], [-3.67, -0.73, 27.08], [-1.22, 3.52, 25.73], [-3.67, -0.73, 24.39], [-2.45, 1.39, 23.05], [-3.67, -0.73, 21.7], [-1.22, 3.52, 20.36], [-3.67, -0.73, 19.02]], "relaxed_positions_A": [[-1.23, 0.71, 7.29], [-2.45, 1.42, 9.3], [-2.45, 0.0, 11.3], [-1.22, 0.71, 13.3], [-2.44, 1.41, 15.28], [-2.39, 0.01, 17.3], [-2.45, -1.42, 7.29], [-3.68, -0.71, 9.3], [0.0, 0.0, 11.3], [-2.45, 2.83, 13.3], [0.01, 1.41, 15.33], [0.02, -0.06, 17.3], [0.0, 2.83, 7.29], [-1.23, 3.54, 9.3], [-1.23, 2.12, 11.3], [-3.67, 0.7, 13.3], [-1.21, 3.53, 15.28], [-1.25, 2.13, 17.31], [-1.19, 3.51, 31.28], [-3.64, -0.74, 29.93], [-2.42, 1.39, 28.59], [-3.64, -0.74, 27.25], [-1.19, 3.51, 25.9], [-3.64, -0.74, 24.56], [-2.42, 1.38, 23.18], [-3.64, -0.74, 21.85], [-1.19, 3.51, 20.41], [-3.64, -0.75, 19.23]], "largest_force_eV_per_A": 0.066}, "run_times": ["structure search with the learned potential PET-MAD and D3 (28 atoms): 86 s on 16 vCPUs (AMD EPYC).", "r²SCAN+rVV10 relaxation of a slab in our DFT code, 3 runs (10 to 28 atoms): 36 to 228 s each on 16 vCPUs (AMD EPYC, Intel Xeon).", "r²SCAN+rVV10 single point of a slab in our DFT code, 3 runs (10 to 28 atoms): 26 to 379 s each on 16 vCPUs (AMD EPYC, Intel Xeon)."]}